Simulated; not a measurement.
{"formula": "Ba2CuIn4Ga3", "space_group": "P-4m2", "property": "relaxed structure and formation energy", "method": {"name": "r²SCAN", "program": "dft", "known_error": "On alloys and other crystals with few anions or none in our tests, it missed measured formation enthalpies by 0.05 eV per atom and volumes by 1.5% on average. Its competing phases and elements may have used any of our builds. Put on one zero, their energies agreed within 0.13 meV per atom in nine of ten, but about one magnetic run in fifty ended in another state."}, "notes": ["A learned potential took the relaxation's first steps, and DFT finished it. No distortion of lower symmetry was looked for, except any that an order of spins or orbitals brings, so the crystal may be unstable against one.", "The hull is built from a list of measured and predicted phases of these elements, in the same method. Most of those were relaxed by a learned potential and then loosely by DFT, which in a few left the potential's cell as it was.", "In our tests the cohesive energies of 22 transition metals missed by 0.4 eV per atom on average, and a compound carries its elements' errors in proportion.", "The states at the Fermi level are averaged over about 0.1 eV.", "A label such as In1 counts that element's sites, in the structure's order.", "The formation energy is relative to bcc Ba, fcc Cu, tetragonal In and α-Ga.", "Our list of phases has no other structure of this formula, so none was compared."], "structure": {"cell": {"a": 4.732, "c": 11.426}, "sites": [["Ba", "2g", 0, 0.5, 0.243], ["Cu", "1a", 0, 0, 0], ["In", "1c", 0.5, 0.5, 0.5], ["In", "1d", 0, 0, 0.5], ["In", "2g", 0, 0.5, 0.8811], ["Ga", "1b", 0.5, 0.5, 0], ["Ga", "2g", 0, 0.5, 0.6395]], "relaxed_in": "r²SCAN", "before_relaxation": {"source": "a calculated one from the Alexandria database", "space_group": "P-4m2", "cell": {"a": 4.811, "c": 11.483}, "sites": [["Ba", "2g", 0, 0.5, 0.2411], ["Cu", "1a", 0, 0, 0], ["In", "1c", 0.5, 0.5, 0.5], ["In", "1d", 0, 0, 0.5], ["In", "2g", 0, 0.5, 0.8821], ["Ga", "1b", 0.5, 0.5, 0], ["Ga", "2g", 0, 0.5, 0.6405]]}}, "values": {"formation_energy_eV_per_atom": -0.428, "energy_above_hull_meV_per_atom": 57, "cohesive_energy_eV_per_atom": 3.04, "band_gap_eV": 0.0, "states_at_fermi_level_per_eV_per_atom": 0.31, "unenhanced_sommerfeld_coefficient_mJ_per_K2_per_mol_of_atoms": 0.74, "density_g_per_cm3": 6.53, "volume_Å3_per_atom": 25.59, "magnetic_order": "none", "dimensions_of_bonding": 3, "is_polar": false, "nearest_neighbours_Å": {"Cu–In": 2.73, "In–Ga": 2.73, "Ba–Ga": 3.61}, "neighbours": {"Ba": "6 Ga (4 at 3.61 and 2 at 3.65 Å), 8 In (4 at 3.63 and 4 at 3.77 Å) and 2 Cu at 3.65 Å", "Cu": "4 In at 2.73 Å, 4 Ga at 3.35 Å and 4 Ba at 3.65 Å", "In1 and In2": "4 Ga at 2.85 Å, 4 In at 3.35 Å and 4 Ba at 3.77 Å [distorted cuboctahedron]", "In3": "2 Cu at 2.73 Å, 3 Ga (2 at 2.73 and 1 at 2.76 Å) and 4 Ba at 3.63 Å", "Ga1": "4 In at 2.73 Å, 4 Cu at 3.35 Å and 4 Ba at 3.65 Å", "Ga2": "5 In (1 at 2.76 and 4 at 2.85 Å) and 4 Ba at 3.61 Å"}, "lowest_mixture_of_other_formulas": [{"formula": "BaGa4", "space_group": "I4/mmm", "share_of_atoms": 0.333, "formation_energy_eV_per_atom": -0.509, "structure_is_from": "the Materials Project"}, {"formula": "BaIn4", "space_group": "I4/mmm", "share_of_atoms": 0.333, "formation_energy_eV_per_atom": -0.513, "structure_is_from": "the Materials Project"}, {"formula": "BaIn2", "space_group": "Imma", "share_of_atoms": 0.2, "formation_energy_eV_per_atom": -0.655, "structure_is_from": "the Materials Project"}, {"formula": "Cu3Ga", "space_group": "P6_3/mmc", "share_of_atoms": 0.133, "formation_energy_eV_per_atom": -0.105, "structure_is_from": "the Materials Project"}], "energy_above_that_mixture_meV_per_atom": 57}, "notes_on_the_results": {"notes": ["No moments survive from a start with parallel spins."]}, "run_times": {"relaxation_and_ground_state": ["The learned potential PET-MAD, first guess at the structure, which DFT may not use (10 atoms): 12 s on 4 vCPUs (AMD EPYC).", "r²SCAN single point, 4 runs (10 atoms): from 13 s (128 k-points, light settings) to 29 s (384 k-points) on 4 vCPUs (AMD EPYC), summing to 84 s.", "r²SCAN relaxation (10 atoms, 144 k-points, 6 steps): 37 s on 4 vCPUs (AMD EPYC).", "r²SCAN relaxation (10 atoms, 384 k-points, 5 steps): 17 s on 16 vCPUs (AMD EPYC).", "r²SCAN single point with band energies (10 atoms, 196 k-points, bands at 101 k-points): 15 s on 16 vCPUs (AMD EPYC).", "Together these used 17 vCPU-minutes."]}}